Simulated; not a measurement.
{"formula": "Pd5Te", "space_group": "Cmmm", "property": "orbital make-up of the electronic states", "method": {"name": "r²SCAN, with Löwdin's projections of the states", "program": "our DFT code", "known_error": "In our tests on 61 crystals, our DFT code and VASP agreed within 0.05 eV on a centre and 1 point on a share nine times in ten, but another choice of orbitals often changes a share by 10 to 60% of itself, and typically moves a centre by 0.1 eV, or by 0.3 for an early metal's d and 0.7 for a metal's p."}, "notes": ["Our DFT code projects the states on free atoms' orbitals, made orthogonal by Löwdin's method, and our own script averages over energy, so counts and shares are approximate.", "A shell's centre is the mean energy of the middle 80% of its filled states, over all its element's atoms, and its marks are the means around their 10% and 90% points. Its count includes its share of the bonds, so a formally empty shell has one too.", "Energies are from the Fermi level, and states are counted down to −12 eV, or −17 for Te 5s and Te 5p. A shell may have gaps between its marks, so its centre is a mean and needn't be a level. Weight in a distant band can pull a mark far out, and the centre too.", "Densities of states are of both spins, and are converged to about 5%, except beside narrow peaks and in dips. Those at the Fermi level are averaged over about 0.1 eV, so beside a steep edge they take in its tail.", "The rest of the states lies in shells that aren't named, such as most elements' outer s, or in no orbital, as between the atoms. Most metals' empty p shells aren't projected on, so their neighbours' counts and shares take in part of that weight.", "These states are calculated without spin–orbit coupling, which would split Te 5p."], "values": {"filled_shells": {"Pd 4d": {"electrons_per_atom": 9.3, "centre_eV": -2.56, "lower_mark_eV": -4.6, "upper_mark_eV": -0.7}, "Te 5s": {"electrons_per_atom": 1.7, "centre_eV": -12.47, "lower_mark_eV": -13.5, "upper_mark_eV": -3.4}, "Te 5p": {"electrons_per_atom": 3.7, "centre_eV": -5.49, "lower_mark_eV": -6.9, "upper_mark_eV": -1.6}}, "states_at_the_fermi_level_per_eV_per_atom": 0.61, "mean_states_per_eV_per_atom_in_ranges_from_the_fermi_level": {"−1.5 to 0 eV": 1.47, "−0.3 to 0 eV": 0.85, "0 to 0.3 eV": 0.49, "0 to 1.5 eV": 0.42}, "shares_at_the_fermi_level_percent": {"Pd 4d": 74, "Te 5p": 14, "Te 5s": 2, "the rest": 9}, "states_at_the_fermi_level_per_eV_per_atom_of_its_element": {"Pd 4d": 0.54, "Te 5s": 0.071, "Te 5p": 0.53}}, "structure": {"cell": {"a": 4.131, "b": 11.466, "c": 4.05}, "sites": [["Pd", "2a", 0, 0, 0], ["Pd", "4i", 0, 0.334, 0], ["Pd", "4j", 0, 0.1683, 0.5], ["Te", "2c", 0.5, 0, 0.5]], "relaxed_in": "r²SCAN", "starting_structure": "a calculated one from the Alexandria database"}, "ground_state": {"method": "r²SCAN", "program": "our DFT code", "energy_above_hull_meV_per_atom": 46, "magnetic_order": "none"}, "notes_on_the_results": {"notes": ["Within 1.5 eV of the Fermi level the density of states, per eV and atom and averaged over about 0.1 eV, is highest (2.04) at the lower end of that range. Within 1.5 eV of the Fermi level it is lowest (0.31) at the upper end of that range.", "The remaining notes are on the crystal's structure and ground state.", "The crystal lies 46 meV per atom above another structure of this formula, one built by analogy with a form of Pd₅As, in space group C2/m."]}, "run_times": {"this_property": ["Our DFT code, r²SCAN single point with density of states (6 atoms, 9×9×9 k-mesh, 4,624-point k-mesh for the density of states): 20 s on 16 vCPUs (AMD EPYC)."]}}